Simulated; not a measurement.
{"formula": "Al2TiO5", "space_group": "Cmcm", "property": "band gap's change with temperature", "method": {"name": "the non-adiabatic theory of Allen, Heine and Cardona, with r²SCAN's electrons and harmonic phonons from displaced atoms in a supercell, and a learned potential's thermal expansion", "program": "VASP 6.6.1, with our DFT code for the Born charges, the electronic permittivity and the expansion's effect on the gap; UPET 0.3.1 for the learned potentials; phonopy 4.13.0 to test the phonons; and our own scripts for the force constants, the longest polar waves, Fröhlich's estimate and the expansion", "known_error": "In our tests on tetrahedral group IV, III–V and II–VI semiconductors, 12 slopes near 300 K were typically 12% off measurement, mostly too gentle, and 15 zero-point shifts 40% off (most against the values in Miglio et al., arXiv:2011.12765), mostly too large in size, but other crystals may err far more: in LiH the method missed nearly all of the gap's measured fall from 0 to 300 K."}, "notes": ["Each shift, and each change of the cell, is from the static crystal, whose atoms are at rest. A band edge's shift is positive upward in energy. The edges' wave vectors are the ground state's, and a real or warm crystal may order its valleys otherwise. Excitons, spin–orbit coupling and the phonons' anharmonicity are left out.", "The thermal expansion is by the quasi-harmonic approximation to first order, in the learned potential PET-OMAD, on a structure that the potential relaxed and DFT didn't. Its strains are put on the cell that is given, and DFT gives their effect on the gap.", "Such potentials' expansions are typically 10 to 20% off measurement, and sometimes far more, and they often err on which axis expands more.", "The phonons were calculated in one supercell, of 80 atoms and with one wave vector for its electrons, and interpolated to a mesh of 20×20×8, with a correction for longer polar waves.", "A broadening of the levels by 20 meV leaves the polar phonons' part of the slope unsure by about 20%, and usually too steep.", "Fröhlich's binding, αħω, is what the field of the polar phonons alone would give a carrier at its band edge, and is only for comparison. Its mass is the square of the mean of √m over directions and over the edge's bands, a polar phonon's energy from the edge.", "A band edge's k is in the reciprocal vectors of the cell that is given.", "The gap at 300 K is the ground state's gap plus the shift, so it has that gap's error.", "The remaining notes are on the crystal's structure and ground state.", "In a wide-gap oxide of Ti, V, Nb, Ta, Mo or W, the gap in r²SCAN is typically 0 to 15% below the measured edge of absorption, by our tests."], "structure": {"cell": {"a": 3.592, "b": 9.347, "c": 9.671}, "sites": [["Al", "8f", 0, 0.1405, 0.0557], ["Ti", "4c", 0, 0.8159, 0.25], ["O", "4c", 0, 0.2359, 0.25], ["O", "8f", 0, 0.0445, 0.617], ["O", "8f", 0, 0.3125, 0.5665]], "relaxed_in": "r²SCAN", "starting_structure": "a calculated one from the Materials Project"}, "values": {"slope_at_300_K_meV_per_K": -0.35, "zero_point_shift_meV": -625, "shift_at_300_K_meV": -659, "change_from_0_to_300_K_meV": -34, "band_gap_at_300_K_in_r²SCAN_eV": 2.81, "by_vibrations_at_a_fixed_lattice": {"slope_at_300_K_meV_per_K": -0.39, "zero_point_shift_meV": -624, "shift_at_300_K_meV": -667}, "by_thermal_expansion": {"slope_at_300_K_meV_per_K": 0.04, "zero_point_shift_meV": -1, "shift_at_300_K_meV": 8}, "valence_edge_at_a_fixed_lattice": {"at": "Γ", "slope_at_300_K_meV_per_K": 0.24, "zero_point_shift_meV": 281, "shift_at_300_K_meV": 311}, "conduction_edge_at_a_fixed_lattice": {"at": "the zone-boundary point k = (0, 1, 0)", "slope_at_300_K_meV_per_K": -0.15, "zero_point_shift_meV": -343, "shift_at_300_K_meV": -356}, "frohlich_coupling": {"hole": 2.4, "electron": 3.9}, "frohlich_binding_meV": {"hole": 229, "electron": 360}, "frohlich_mass_m_e": {"hole": 1.2, "electron": 3.0}, "mean_electronic_permittivity": 3.9, "mean_static_permittivity": 13.8, "mean_polar_phonon_meV": 94, "mean_phonon_meV": 57, "rms_displacement_along_one_axis_pm": {"O": {"0 K": 5.2, "300 K": 6.9}, "Al": {"0 K": 4.3, "300 K": 6.0}, "Ti": {"0 K": 3.6, "300 K": 5.5}}, "volume_change_in_a_learned_potential_percent": {"0 K": 0.95, "300 K": 1.26}, "axes_change_at_300_K_in_a_learned_potential_percent": {"a": 0.07, "b": 0.49, "c": 0.7}}, "ground_state": {"method": "r²SCAN", "program": "our DFT code", "energy_above_hull_meV_per_atom": 23, "band_gap_eV": 3.47, "magnetic_order": "none"}, "notes_on_the_results": {"notes": ["A second learned potential, PET-MAD, gives its own expansion, likewise of a structure that it relaxed, which moves the gap by +1 meV at 0 K and +11 meV at 300 K, with a slope of +0.041 meV/K.", "Halving that mesh moves the shifts at 0 and 300 K by 3 and 4 meV, and the slope by 0.01 meV/K.", "In VASP's runs for the vibrations, the gap between the wave vectors of the ground state's edges is 3.46 eV before any shift."]}, "run_times": {"this_property": ["Our DFT code, r²SCAN single point, 8 runs (16 atoms): from 7 s (80 k-points) to 14 s (288 k-points) on 4 vCPUs (AMD EPYC), summing to 96 s.", "Our DFT code, r²SCAN DFPT permittivity and Born charges with their ground state (16 atoms, 80 k-points, further k-points of its own for the field's response): 14 s on 4 vCPUs (Intel Xeon 6975P-C).", "The learned potential PET-OMAD, relaxation, and quasi-harmonic phonons in supercells (16-atom unit cell): 3.2 min on 4 vCPUs (AMD EPYC).", "Our DFT code, r²SCAN single point with band energies, 7 runs (16 atoms, 80 k-points, bands at 45 k-points): 9 to 12 s each on 4 vCPUs (AMD EPYC), summing to 77 s.", "The learned potential PET-MAD, relaxation, and quasi-harmonic phonons in supercells (16-atom unit cell): 4.3 min on 4 vCPUs (AMD EPYC)."]}}